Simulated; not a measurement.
{"formula": "ScTi3Sb2", "space_group": "I4mm", "property": "Bader charges", "method": {"name": "r²SCAN, with Bader's analysis of the density", "program": "our DFT code", "known_error": "In our tests on over 100 crystals, our DFT code's and VASP's mean charges of an element differed by 0.01 e in the median, and by about 0.3 e at most, in perchlorates, where our DFT code's match a calculation with all the electrons."}, "notes": ["Sites are numbered by element in the order of the structure's list, and are given only where an element's atoms differ by 0.05 e or more.", "A Bader charge is not an oxidation state: in a salt it's usually smaller, and in an alloy it also counts how the atoms share the space.", "Our own script averages the atoms' charges, and gives any maximum of the density on a bond between two like atoms of a non-metal or metalloid to those atoms.", "Electrons between the atoms, as in an electride, count as an atom's unless the density has a maximum there.", "The values leave out spin–orbit coupling.", "The remaining notes are on the crystal's structure and ground state.", "r²SCAN can give a metal moments that are too large, or that the real one lacks, and can choose the wrong order."], "caution": "The crystal's structure or ground state is in some doubt; see the notes after the results.", "structure": {"cell": {"a": 4.008, "c": 14.993}, "sites": [["Sc", "2a", 0, 0, 0], ["Ti", "2a", 0, 0, 0.3398], ["Ti", "4b", 0, 0.5, 0.1758], ["Sb", "2a", 0, 0, 0.5351], ["Sb", "2a", 0, 0, 0.8108]], "relaxed_in": "r²SCAN", "starting_structure": "a calculated one from the Open Quantum Materials Database"}, "values": {"mean_charges_e": {"Sc": 1.43, "Ti": 0.81, "Sb": -1.92}, "charges_of_unlike_sites_e": {"Ti1": 1.04, "Ti2": 0.69}, "mean_basin_volumes_Å3": {"Sc": 12.2, "Ti": 14.2, "Sb": 32.8}}, "ground_state": {"method": "r²SCAN", "program": "our DFT code", "energy_above_hull_meV_per_atom": 16, "magnetic_order": "ferrimagnetic", "kind_of_order_is_decided_in_this_method": false}, "notes_on_the_results": {"notes": ["The remaining notes are on the crystal's structure and ground state.", "The magnetic order is undecided, since the lowest states are too close to rank with confidence."]}, "run_times": {"this_property": ["Our DFT code, r²SCAN single point with Bader charges (6 atoms, 800 k-points, spin-polarised): 2.3 min on 4 vCPUs (AMD EPYC)."]}}